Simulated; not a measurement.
{"film": "amorphous In–Ga oxide (In:Ga = 3:1)", "defect": "one H in an oxygen vacancy", "method": "Plane-wave PAW DFT in VASP 6.6.1, with the potentials In_d, Ga_d_GW, Zn, O and H, at 450 eV, in a periodic amorphous cell of about 72 metal atoms, made self-consistent at the one k-point (¼, ¼, ¼). Each run begins with a rough one in PBEsol, which in a charged cell gives a BRMIX warning, as it starts from neutral atoms. Every run is a single point at a structure that r²SCAN relaxed in our DFT code, in a cell that a learned potential had quenched. A defect's structure is a minimum from a search about one site. It needn't be the lowest there, nor its charge the stable one. The cell has one defect for about 100 O, and a uniform background cancels any charge. Its O are matched to the perfect film's by the least movement, which also names any vacant site, and a distance from the defect is from the nearest of that site and its H. r²SCAN and LAK are meta-GGAs, and HSE06 is a screened hybrid. A shift is a core electron's binding energy, as XPS sees it, less its element's mean in the perfect cell. An initial-state shift has no hole, and is that of the depth of r²SCAN's 1s level, for the metals too. A shift with the hole comes from the cost in total energy of taking an electron from one atom's O 1s, In 3d, Ga 2p or Zn 2p shell and out of the cell, while the valence electrons relax, without spin, and the atoms and the other core electrons are held. That cost less the 1s level's depth is set against its mean over eight O, or two atoms of that metal, drawn at random from the perfect cell, and the difference is added to the initial-state shift. A defect's cell is aligned with the perfect one on the levels of the half of the atoms that lie furthest from the defect. The atoms described are any hydroxyl's O, the nearest metal to any H on metal and, where electrons are trapped, the nearby metal or pair of metals whose spheres gain most s electrons in r²SCAN. Beside an H, those must also match the metals that hold the electrons in our DFT code. If that leaves no O or no metal, the most changed one is added, which is that within 4 Å whose 1s level the defect moves most, up or down. In, Ga and Zn count as bonded to O within 2.65, 2.35 and 2.5 Å, and to H within 2.45, 2.2 and 2.25, and H to O within 1.3.", "film's_making": "The film is modelled by 8 cubic, periodic and stoichiometric cells of 180 atoms, with no surface and no hydrogen of their own. A learned potential cooled each from a melt, at 10 K/ps from 1,900 to 700 K, at no pressure. r²SCAN relaxed the cells to zero pressure, though a cube keeps a shear stress of about 1 GPa, and aged them: it put a vacancy (neutral, and +2) or a proton at each O, or a hydride beside each metal atom, relaxed, undid that and relaxed again, and kept any form that was over 0.04 eV lower with no O–O or metal–metal bond. A wider search can still find lower ones. A sputtered or ALD film isn't made so, and its structure may differ.", "known_errors": "An initial-state shift can have the wrong sign beside a defect: in our first 450 or so defects, r²SCAN's hole added 0.4 to 1.0 eV at a hydroxyl, and took 0.3 to 1.0 eV from a metal with trapped electrons, 0.2 ± 0.1 from a hydride's metal and 0.1 ± 0.2 from an O beside a vacancy. Beside a charged defect that was alone, with no free carriers, the shifts would be roughly 0.2 eV higher for each positive charge and lower for each negative one, which can be 100% of them, and that isn't added. The few drawn atoms leave the zero of the shifts with a hole unsure by about 0.04 eV, or 8% of a shift of 0.5 eV. In five defects' cells, a cutoff of 600 eV or four k-points moved r²SCAN's shifts by at most 0.01 eV, or 2% of their mean size. Between gases, such shifts were within about 5% of those of PySCF with all electrons, though each metal had only two or three gases. No larger cell was tried, and no second code has repeated a film.", "lab_check": "Against hydroxyls' measured O 1s shifts in eight crystalline hydroxides and oxyhydroxides, r²SCAN's were 14% (0.16 eV) off on average, mostly too small, which passes our bar of 25%. LAK's and HSE06's were 12% off. In amorphous InGaZnO₄, ZnGa₂O₄ and ZnAl₂O₄, seven separations of O 1s from a metal's line, less the same in that metal's own oxide, were 92% (0.23 eV) off in r²SCAN, which misses that bar, though the sources themselves scatter by 0.1 to 0.3 eV. The shifts of metal–metal bonds in GaSe and InSe had the right sign and were 33% too small, but are too few for a test. No shift at a vacancy or a hydride was checked.", "series": "XPS shifts: single H atoms in oxygen vacancies in amorphous In–Ga oxide (In:Ga = 3:1)", "cell": {"name": "cell 7, site 162", "atoms_with_no_defect": "In54 Ga18 O108", "side_Å": 13.26, "film's_density_g/cm³": 6.51}, "charge": "+1", "hydrogen_is": "H on metal", "metals_about_the_vacant_site_in_the_perfect_film": "In3Ga", "atoms_within_4_Å_of_the_defect_or_described_below,_by_their_numbers_in_this_cell,_xyz_in_Å": "the vacant site: 0.14 0.02 -0.12; H 179: 0.00 0.00 0.00; In 25: -0.38 -1.54 0.98; In 26: 0.52 1.68 1.57; Ga 58: 0.54 -0.10 -2.57; In 48: 2.57 -0.83 -0.07; O 108: 1.45 -1.49 -1.76; O 77: 0.32 2.70 -0.39; In 24: -1.69 2.02 -0.75; O 147: 0.02 -0.19 2.78; O 130: -1.07 0.98 -2.44; O 139: 2.39 0.68 1.50; O 83: -1.62 1.97 1.39; O 123: 1.63 -2.02 1.34; O 178: -1.76 -1.62 -1.81; O 170: -2.48 -1.38 1.33; O 164: 1.66 1.36 -2.72; O 112: -3.47 0.78 -0.19; O 103: -0.86 -3.47 0.05; In 11: -3.12 0.63 2.01; Ga 64: 1.45 3.15 -1.81; In 28: -3.53 -1.36 -0.68; In 16: 1.95 -1.12 3.24", "about_this_form": ["The film doesn't go back once this defect is undone, so its changes include a lasting rearrangement."], "atoms": [{"line": "O 1s of atom 178", "is": "the most changed O within 4 Å", "neighbours_(and_how_many_O_each_metal_has)": "In at 2.02 Å (4 O), In at 2.12 Å (5 O), In at 2.13 Å (6 O)", "from_the_defect_Å": 3.0, "in_the_perfect_film": "In at 2.07 Å (4 O), Ga at 2.11 Å (6 O), In at 2.17 Å (6 O), In at 2.21 Å (5 O)", "moved_from_there_Å": 0.27, "initial-state_shift_in_r²SCAN_eV": -0.3, "of_which_the_change_from_the_perfect_film_eV": -0.71, "shift_with_the_hole_eV": {"r²SCAN": -0.38, "LAK": -0.39, "HSE06": -0.38}}, {"line": "In 3d of atom 25", "is": "the nearest metal to an H on metal", "neighbours": "O at 2.09, 2.14, 2.20, 2.28 and 2.51 Å; H at 1.86 Å; nearest metal In at 3.06 Å", "from_the_defect_Å": 1.86, "in_the_perfect_film": "O at 2.09, 2.14, 2.14, 2.21, 2.24 and 2.33 Å; nearest metal In at 3.02 Å", "moved_from_there_Å": 0.2, "initial-state_shift_in_r²SCAN_eV": 0.22, "of_which_the_change_from_the_perfect_film_eV": 0.35, "shift_with_the_hole_eV": {"r²SCAN": 0.01, "LAK": 0.04, "HSE06": -0.02}}], "other_atoms_within_4_Å": {"columns": "the atom (and its neighbours), its distance from the defect in Å, its initial-state shift in r²SCAN, and the change in that from the perfect film, in eV", "rows": ["In 26 (5 O and 1 H, was 6 O) 2.36 0.23 0.24", "Ga 58 (4 O, was 6 O) 2.49 0.18 0.16", "In 48 (5 O, was 6 O) 2.58 -0.07 0.13", "O 108 (In2Ga) 2.59 0.26 0.56", "O 77 (In3Ga) 2.70 -0.11 -0.01", "In 24 (5 O) 2.74 0.34 0.02", "O 147 (In4) 2.79 0.22 -0.05", "O 130 (In3Ga) 2.79 0.64 0.18", "O 139 (In4) 2.85 -0.08 0.24", "O 83 (In4) 2.91 0.09 0.03", "O 123 (In3) 2.92 -0.35 0.21", "O 170 (In4) 3.13 0.30 -0.05", "O 164 (InGa2) 3.29 -0.07 0.08", "O 112 (In4) 3.56 0.09 -0.03", "O 103 (In4) 3.57 0.20 -0.04", "In 11 (6 O) 3.77 0.14 -0.06", "Ga 64 (5 O, was 4 O) 3.78 -0.29 0.12", "In 28 (5 O) 3.84 0.12 -0.27", "In 16 (6 O) 3.95 0.18 0.04"]}, "initial-state_shifts_in_r²SCAN_of_the_cell's_107_O": {"mean_change_from_the_perfect_film_of_the_12_within_4_Å_eV": 0.03, "greatest_eV": {"here": 0.92, "at_the_same_sites_in_the_perfect_film": 0.94}, "number_over_+0.8_eV": {"here": 1, "at_the_same_sites_in_the_perfect_film": 2}}, "rough_addition_to_the_shifts_beside_the_defect_if_it_were_alone,_with_no_background_or_free_carriers,_as_a_point_charge_in_the_film's_calculated_static_permittivity_eV": 0.17, "mean_seconds_for_one_hole_on_16_vCPUs,_with_the_last_two_starting_from_r²SCAN's_orbitals": {"the start in PBEsol": 310, "r²SCAN": 494, "LAK": 703, "HSE06": 2870}, "run_times": ["r²SCAN ground state, with core levels and field gradients, in VASP, 2 runs (180 atoms): 599 to 654 s each on 16 vCPUs (Intel Xeon).", "single points with a core hole in r²SCAN, then LAK, then HSE06, in VASP, 2 runs (180 atoms): 3,820 to 4,939 s each on 16 vCPUs (AMD EPYC, Intel Xeon).", "LAK ground state, with core levels and field gradients, in VASP (180 atoms): 892 s on 16 vCPUs (AMD EPYC).", "HSE06 ground state, with core levels and field gradients, in VASP (180 atoms): 3,516 s on 16 vCPUs (AMD EPYC)."]}